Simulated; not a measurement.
{"step": "Ir(cod)* → Ir(cyclo[CH2CH2CHCHCH2CHCHCH])* + H*", "abbreviations": {"cod": "1,5-cyclooctadiene, C8H12"}, "face": "IrAl(110)", "about": "Part of a network of reactions for the thermal atomic layer deposition of IrAl on itself. The slab was cut from the crystal at rev-vdW-DF2's lattice (a = 3.006 Å), and is 6.5 Å thick, with its lowest 50% of atoms held and Al and Ir outermost. In rev-vdW-DF2 it had the lowest surface energy, by only 1 to 3%, of 8 endings of 5 low-index faces that aren't polar, each in its smallest cell, at chemical potentials midway between those of the film's equilibria with its two neighbouring solids. In rev-vdW-DF2's tests of this slab with Cl, CO and an adatom, a finer k-mesh than the energies' moved an energy of adsorption by up to 0.04 eV (2.2%), a wider cell (where the site was the same) by 0.02 eV (1.0%), and more held layers by 0.08 eV (4.1%), where the percentages are of those energies' mean size.", "method": "Plane-wave PAW DFT in our DFT code. rev-vdW-DF2 made the structures and vibrations, from starts that learned potentials proposed, and r²SCAN+rVV10, optB88-vdW and RPBE are single points on those structures. optB88-vdW is close kin to rev-vdW-DF2, so their agreement shows little, and RPBE has no dispersion, so it binds large fragments too weakly. A star marks what is adsorbed. Each fragment is alone in its cell on a clean face, where a film that grows is crowded and rough. Energies are electronic, with no zero-point energy unless they say so. The slab is Al32Ir32, with its lowest 32 atoms held, in a cell of 1.02 nm² by 25 Å, with a dipole correction. Its k-mesh is 2×2 shifted for structures and 3×3 for energies, which are extrapolated from a Gaussian smearing of 0.2 eV. Each energy had a search for lower electronic states. rev-vdW-DF2's also tested for a magnet, and the other methods have spin only where it found one. Wavenumbers are with the slab held still, so by the reduced mass the stretch of a bond to one of its atoms is too low, by up to about half where that atom is much the lighter. Reactants and products are each at their lowest found, and apart, from runs that aren't among those timed here. Atoms count as bonded within 1.22 times the sum of their covalent radii plus 0.1 Å, and hollows of different stacking aren't told apart.", "search": "The learned potential PET-MAD began 18 scans and 40 guesses with the bonds half made, and refined the lowest, which it also tried at 24 other places. Another learned potential climbed from 32 copies of the lowest tops. DFT tried 3 of the lowest paths, and a lower one may exist. Moves between sites and conformers are taken to be faster than the step. One calculator jumped between all these structures, which is the likely cause of any warning on its trajectory's energy.", "known_errors": ["Against 15 barriers of small molecules on Ru, Rh, Ir and NiAl, derived from measurements (three are those of functionals that match molecular beams, one of them RPBE), the mean absolute error was 0.41 eV (46% of the mean size) in rev-vdW-DF2, 0.50 (55%) in r²SCAN+rVV10, 0.35 (39%) in optB88-vdW and 0.16 (18%) in RPBE. On average rev-vdW-DF2 put the 7 from the gas 0.56 eV (77%) too low, the 5 splittings on the surface 0.29 eV (31%) too low and the 3 recombinations 0.28 eV (22%) too high. In rev-vdW-DF2, 29 differences between them of over 0.2 eV (0.87 on average) were 58% off, and 86% had the right sign. So rev-vdW-DF2 missed our pass mark (0.2 eV and 25%, with differences under 50% off and 85% right in sign). RPBE met it. Trends between faces are barely tested. No measured case had a halogen, a precursor or a large ligand, or was on Mo or a silicide.", "In all 26 whole reactions that were checked against tabulated enthalpies (of metal halides, carbonyls and RuO₄), all four methods put the way from the gaseous precursor to the film too far uphill, by a mean 1.6 to 1.9 eV a molecule (47% to 57% of the mean size). Their spread doesn't show this error, and how it's shared among the steps is unknown.", "A random 162 steps were searched again on PET-MAD alone, about three times as hard and from another seed. In rev-vdW-DF2 its top was over 0.1 eV lower (about 14% of a typical barrier) in 24, and that much higher in 11. Only 10 of the lower ones were converged saddles that lead to the products, and those were at most 0.5 eV lower.", "As a test of the program alone, VASP made r²SCAN+rVV10 single points on the same structures for 1099 steps of smaller fragments without spin. Its barriers differed from our DFT code's by a mean 0.004 eV (0.6% of their mean size), and by at most 0.03."], "outcome": "The top is a saddle that was converged on DFT's forces, with a negative curvature along its mode. DFT relaxations from its two sides gave the structures before and after it. Those could stop at 0.05 eV/Å, so either may be a shelf and no true minimum.", "top_above_the_reactants_eV": {"rev-vdW-DF2": 1.08, "r²SCAN+rVV10": 1.11, "optB88-vdW": 1.17, "RPBE": 1.33, "range": "0.25 eV, 21% of their mean size (0.09 eV without RPBE)"}, "reaction_energy_eV": {"rev-vdW-DF2": 0.12, "r²SCAN+rVV10": 0.05, "optB88-vdW": 0.21, "RPBE": 0.26, "range": "0.21 eV, 131% of their mean size (0.16 eV without RPBE)", "signs": "agree"}, "rates": {"about": "By transition-state theory, at kT/h over the highest in free energy of the top and the two sides, with no tunnelling, diffusion or count of equivalent paths. Where two fragments meet, a constant is per site, and is to be multiplied by both coverages. The adsorbate's atoms vibrate harmonically on a rigid slab, with imaginary modes and those under 50 cm⁻¹ raised to that, which understates the entropy of what is loosely bound.", "°C": [200, 300, 400], "forward": {"rev-vdW-DF2_zero_point_change_to_the_top_eV": -0.22, "rev-vdW-DF2_prefactor_over_the_top_at_300_°C_per_s": "2.2e+12", "log10_rate_constant_per_s": {"rev-vdW-DF2": [3.1, 4.8, 6.0], "r²SCAN+rVV10": [2.8, 4.5, 5.7], "optB88-vdW": [2.1, 4.0, 5.3], "RPBE": [0.5, 2.6, 4.1], "range": [2.6, 2.2, 1.9], "range_without_RPBE": [1.0, 0.8, 0.7]}}, "backward": {"rev-vdW-DF2_zero_point_change_to_the_top_eV": -0.08, "rev-vdW-DF2_prefactor_over_the_top_at_300_°C_per_s": "9.3e+11", "log10_rate_constant_per_s": {"rev-vdW-DF2": [2.6, 4.3, 5.4], "r²SCAN+rVV10": [1.6, 3.4, 4.7], "optB88-vdW": [2.6, 4.2, 5.4], "RPBE": [1.4, 3.3, 4.6], "range": [1.2, 1.0, 0.8], "range_without_RPBE": [1.0, 0.9, 0.7]}}}, "in_rev-vdW-DF2": {"apart": {"Ir(cod)*": "Ir to 2 Al and 2 Ir", "Ir(cyclo[CH2CH2CHCHCH2CHCHCH])*": "Ir to 2 Al and 2 Ir", "H*": "H to 1 Ir"}, "along_the_path": {"before": {"eV_against_the_top_on_the_structures_mesh": -1.09, "parting_C19–H21_Å": 1.1, "bonded": "Ir to 2 Al and 2 Ir"}, "top": {"eV_against_the_top_on_the_structures_mesh": 0.0, "parting_C19–H21_Å": 1.72, "bonded": "Ir to 2 Al and 2 Ir; H to 1 Ir"}, "after": {"eV_against_the_top_on_the_structures_mesh": -0.93, "parting_C19–H21_Å": 3.04, "bonded": "Ir to 2 Al and 2 Ir; H to 1 Ir"}}, "at_the_top": {"bonds_to_the_slab_Å": {"Ir1–Al(s)": [2.42, 2.46], "Ir1–Ir(s)": [2.79, 2.86], "H21–Ir(s)": [1.73]}, "own_bonds_Å": {"Ir1–C2": 2.28, "Ir1–C4": 2.16, "C2–C4": 1.43, "C4–C6": 1.52, "C6–C9": 1.53, "Ir1–C12": 2.23, "C9–C12": 1.5, "Ir1–C14": 2.19, "C12–C14": 1.41, "C14–C16": 1.53, "C2–C19": 1.43, "C16–C19": 1.51}, "bader_charge_e": -0.67, "bader_charges_e": {"Ir1": -0.6, "C2": -0.07, "C4": -0.09, "C6": 0.06, "C9": 0.06, "C12": -0.08, "C14": -0.1, "C16": 0.04, "C19": -0.04}, "work_function_eV": {"clean": 5.22, "with_it": 4.05}, "d_band_centre_of_the_bonded_atoms_when_clean_eV": -1.69, "largest_move_of_a_slab_atom_Å": 0.19, "wavenumbers_cm-1": "679i 51 72 80 101 108 138 187 217 240 289 310 342 367 391 449 501 547 645 686 710 747 769 779 811 836 844 883 896 939 961 976 1010 1035 1081 1128 1158 1171 1188 1226 1245 1276 1284 1316 1328 1356 1377 1398 1423 1439 1450 1461 2876 2897 2924 2950 2952 2959 2990 2993 3018 3027 3047", "structure_Å": "Ir1 0.00 0.00 1.71; C2 -1.93 0.37 2.87; H3 -2.63 1.03 2.35; C4 -0.78 0.99 3.46; H5 -0.72 2.07 3.26; C6 -0.17 0.54 4.78; H7 -0.88 -0.11 5.32; H8 -0.01 1.42 5.41; C9 1.16 -0.19 4.55; H10 1.44 -0.79 5.44; H11 1.97 0.55 4.41; C12 1.11 -1.05 3.32; H13 2.10 -1.35 2.93; C14 0.03 -1.85 2.88; H15 0.31 -2.69 2.22; C16 -1.35 -2.03 3.50; H17 -1.31 -2.08 4.60; H18 -1.73 -3.02 3.18; C19 -2.35 -0.98 3.07; H20 -3.41 -1.17 3.30; H21 -2.85 -1.36 1.47; Al(s) -0.86 -1.35 -0.12; Al(s) 1.06 1.36 -0.05; Ir(s) -1.59 1.28 -0.20; Ir(s) 1.80 -1.17 -0.18; Ir(s) -3.42 -1.22 -0.16"}}, "run_times": ["a search for a fragment's poses with the learned potential PET-MAD (85 atoms): 445 s on 16 vCPUs (AMD EPYC).", "a search for a step's saddles with the learned potential PET-MAD (85 atoms): 1,137 s on 16 vCPUs (AMD EPYC).", "rev-vdW-DF2 search for a saddle and its ends in our DFT code, with the learned potential PET-MAD choosing the steps (85 atoms): 932 s on 16 vCPUs (Intel Xeon).", "rev-vdW-DF2 relaxation of a slab in our DFT code (64 atoms): 18 s on 16 vCPUs (AMD EPYC).", "rev-vdW-DF2 single point on a slab in our DFT code, with a search for lower electronic states, 3 runs (64 to 85 atoms): 13 to 299 s each on 16 vCPUs (AMD EPYC, Intel Xeon).", "r²SCAN+rVV10 single point on a slab in our DFT code, with a search for lower electronic states, 2 runs (64 to 85 atoms): 79 to 115 s each on 16 vCPUs (AMD EPYC).", "optB88-vdW single point on a slab in our DFT code, with a search for lower electronic states, 2 runs (64 to 85 atoms): 30 to 47 s each on 16 vCPUs (AMD EPYC).", "RPBE single point on a slab in our DFT code, with a search for lower electronic states, 2 runs (64 to 85 atoms): 19 to 30 s each on 16 vCPUs (AMD EPYC).", "searches for saddles and their ends with a learned potential, and not DFT (85 atoms): 18 s on one shared H100.", "rev-vdW-DF2 force constants of an adsorbate by finite differences in our DFT code, 4 runs (85 atoms): 370 to 1,254 s each on 16 vCPUs (AMD EPYC, Intel Xeon)."]}